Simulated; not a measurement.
{"formula": "MgAlH5", "space_group": "C222_1", "property": "orbital make-up of the electronic states", "method": {"name": "r²SCAN, with Löwdin's projections of the states", "program": "our DFT code", "known_error": "In our tests on 61 crystals, our DFT code and VASP agreed within 0.05 eV on a centre and 1 point on a share nine times in ten, but another choice of orbitals often changes a share by 10 to 60% of itself, and typically moves a centre by 0.1 eV, or by 0.3 for an early metal's d and 0.7 for a metal's p."}, "notes": ["Our DFT code projects the states on free atoms' orbitals, made orthogonal by Löwdin's method, and our own script averages over energy, so counts and shares are approximate.", "A shell's centre is the mean energy of the middle 80% of its filled states, over all its element's atoms, and its marks are the means around their 10% and 90% points. Its count includes its share of the bonds, so a formally empty shell has one too.", "Energies are from the valence-band top, and states are counted down to −12 eV, or −17 for Al 3p. A shell may have gaps between its marks, so its centre is a mean and needn't be a level. Weight in a distant band can pull a mark far out, and the centre too.", "The shares of the highest filled and the lowest empty state are means over any states that are degenerate with them. Those within 0.3 eV can differ, since a flatter band nearby can outweigh that state.", "The remaining notes are on the crystal's structure and ground state.", "The gap in r²SCAN is typically 20 to 30% too narrow, by our tests."], "caution": "Some of these results are doubtful; see the notes after them.", "structure": {"cell": {"a": 4.522, "b": 12.959, "c": 4.247}, "sites": [["Mg", "4b", 0, 0.1797, 0.25], ["Al", "4b", 0, 0.4083, 0.25], ["H", "4a", 0.6573, 0, 0], ["H", "8c", 0.1551, 0.3051, 0.0293], ["H", "8c", 0.1962, 0.094, 0.9734]], "relaxed_in": "r²SCAN", "starting_structure": "a calculated one from the Materials Project"}, "values": {"filled_shells": {"Al 3p": {"electrons_per_atom": 1.9, "centre_eV": -3.28, "lower_mark_eV": -5.6, "upper_mark_eV": -1.5}, "H 1s": {"electrons_per_atom": 1.4, "centre_eV": -2.46, "lower_mark_eV": -6.3, "upper_mark_eV": -0.5}}, "shares_within_0.3_eV_of_the_valence_band_top_percent": {"H 1s": 94, "Al 3p": 2, "the rest": 4}, "shares_within_0.3_eV_of_the_conduction_band_bottom_percent": {"Al 3p": 6, "H 1s": 5, "the rest": 88}, "shares_of_the_highest_filled_state_percent": {"H 1s": 96, "Al 3p": 1, "the rest": 2}, "shares_of_the_lowest_empty_state_percent": {"Al 3p": 7, "H 1s": 3, "the rest": 90}}, "ground_state": {"method": "r²SCAN", "program": "our DFT code", "energy_above_hull_meV_per_atom": 9, "magnetic_order": "none"}, "notes_on_the_results": {"notes": ["The rest of the states lies in shells that aren't named, such as most elements' outer s, or in no orbital, as between the atoms. At the conduction-band bottom it is so large that the named shells are a poor description. Most metals' empty p shells aren't projected on, so their neighbours' counts and shares take in part of that weight.", "The remaining notes are on the crystal's structure and ground state.", "Learned potentials relaxed some other structures of this formula and put them higher, and DFT didn't calculate them, so one may still be lower."]}, "run_times": {"this_property": ["Our DFT code, r²SCAN single point with density of states (14 atoms, 6×6×6 k-mesh, 13×13×13 k-mesh for the density of states): 17 s on 16 vCPUs (Intel Xeon)."]}}